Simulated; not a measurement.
{"formula": "Cs2SnI2Cl2", "space_group": "I4/mmm", "property": "Seebeck coefficient against doping and temperature", "of": {"carriers": "electrons"}, "method": {"name": "Boltzmann equation at a constant relaxation time, on r²SCAN's bands with spin–orbit coupling and without rVV10", "program": "The DFT code and BoltzTraP2 26.3.1", "known_error": "In our only tests with gaps over 1 eV in r²SCAN, on three oxides and TiCoSb, whose gaps reach 2.2 eV, it fell short of all 14 measured coefficients, typically by a third. Our checks add no k-points between the lines that a note describes, so a value can occasionally be off by several times what they show, above all where many bands cross near an edge, as in a supercell."}, "notes": ["Each mass is that of one parabolic band with as many electrons and the same conductivity or Seebeck coefficient.", "While one sign of carrier conducts, the coefficient depends on how the relaxation time changes with energy, and not on its length. The second set of values has scattering in proportion to the density of states, which in doped crystals missed measurements by more, nearly always falling short, and sometimes had the wrong sign.", "Doping only moves the Fermi level in the static crystal's bands, which is crude at 10²¹ per cm³. Phonon drag and polarons are left out, and whether the crystal can be so doped or so heated isn't calculated.", "The remaining notes are on the crystal's structure and ground state.", "The gap of a halide in r²SCAN+rVV10 is typically 25 to 35% too narrow, by our tests.", "With spin–orbit coupling a gap in r²SCAN+rVV10 is usually too narrow, so it needn't be nearer the real one than the gap without."], "caution": "Some of these results are doubtful; see the notes after them.", "values": {"net_doping_per_cm3": [1e+18, 1e+19, 1e+20, 1e+21], "seebeck_coefficient_microvolt_per_K": {"300 K": [-431, -234, -65, -30], "600 K": [-504, -307, -128, -57], "900 K": [-561, -364, -181, -79]}, "seebeck_coefficient_with_scattering_by_density_of_states_microvolt_per_K": {"300 K": [-414, -216, -40, -20], "600 K": [-474, -276, -88, -30], "900 K": [-515, -317, -128, -43]}, "seebeck_coefficient_by_axis_microvolt_per_K": {"a": {"300 K": [-431, -234, -65, -30], "600 K": [-504, -307, -128, -57], "900 K": [-561, -364, -181, -79]}, "c": {"300 K": [-369, -176, -53, null], "600 K": [-461, -266, -106, null], "900 K": [-522, -326, -152, null]}}, "conductivity_over_relaxation_time_1e18_per_ohm_m_s": {"300 K": [0.093, 0.91, 7.4, 57], "600 K": [0.079, 0.78, 6.9, 56], "900 K": [0.071, 0.7, 6.5, 56]}, "conductivity_over_relaxation_time_by_axis_1e18_per_ohm_m_s": {"a": {"300 K": [0.14, 1.4, 11, 85], "600 K": [0.12, 1.2, 10, 85], "900 K": [0.11, 1.1, 9.7, 84]}, "c": {"300 K": [0.00052, 0.0044, 0.02, null], "600 K": [0.0003, 0.0028, 0.019, null], "900 K": [0.00022, 0.0021, 0.017, null]}}, "undoped_seebeck_coefficient_microvolt_per_K": {"900 K": 45}, "undoped_seebeck_coefficient_with_scattering_by_density_of_states_microvolt_per_K": {"900 K": 171}, "undoped_seebeck_coefficient_by_axis_microvolt_per_K": {"a": {"900 K": 45}, "c": {"900 K": -935}}, "undoped_conductivity_over_relaxation_time_1e18_per_ohm_m_s": {"900 K": 0.00076}, "undoped_conductivity_over_relaxation_time_by_axis_1e18_per_ohm_m_s": {"a": {"900 K": 0.0011}, "c": {"900 K": 1.1e-06}}, "undoped_carriers_of_each_sign_per_cm3": {"900 K": 5000000000000000.0}, "fermi_level_above_the_conduction_band_bottom_eV": {"300 K": [-0.07, -0.01, 0.11, 0.49], "600 K": [-0.2, -0.07, 0.09, 0.48], "900 K": [-0.34, -0.16, 0.06, 0.47]}, "conductivity_mass_in_electron_masses": {"300 K": [0.3, 0.31, 0.38, 0.5], "600 K": [0.35, 0.36, 0.41, 0.5], "900 K": [0.4, 0.4, 0.44, 0.5]}, "seebeck_mass_in_electron_masses": {"300 K": [0.62, 0.6, 0.48, 1.0], "600 K": [0.54, 0.54, 0.53, 0.96], "900 K": [0.56, 0.56, 0.58, 0.91]}, "highest_power_factor_over_relaxation_time_1e10_W_per_m_K2_s": {"300 K": 5.5, "600 K": 18, "900 K": 35}, "doping_at_that_power_factor_per_cm3": {"300 K": 2e+19, "600 K": 9e+20, "900 K": 9e+20}, "seebeck_coefficient_at_that_power_factor_microvolt_per_K": {"300 K": -170, "600 K": -59, "900 K": -82}, "with_a_coefficient_of_at_least_100_microvolt_per_K": {"highest_power_factor_over_relaxation_time_1e10_W_per_m_K2_s": {"600 K": 11, "900 K": 32}, "doping_at_that_power_factor_per_cm3": {"600 K": 6e+19, "900 K": 6e+20}, "seebeck_coefficient_at_that_power_factor_microvolt_per_K": {"600 K": -159, "900 K": -100}}, "gap_of_these_bands_eV": 1.49}, "structure": {"cell": {"a": 5.555, "c": 18.804}, "sites": [["Cs", "4e", 0, 0, 0.3711], ["Sn", "2a", 0, 0, 0], ["I", "4e", 0, 0, 0.1681], ["Cl", "4c", 0, 0.5, 0]], "relaxed_in": "r²SCAN+rVV10", "starting_structure": "a calculated one from the Open Quantum Materials Database"}, "ground_state": {"method": "r²SCAN+rVV10", "program": "dft", "energy_above_hull_meV_per_atom": 0, "magnetic_order": "none"}, "notes_on_the_results": {"notes": ["The bands have a gap of 1.49 eV, against a gap of 1.66 eV without spin–orbit coupling.", "Within 0.3 eV of their bottom, the conduction bands have minima at the zone-boundary point k = (0.5, 0.5, 0) (one valley). Here k is in the reciprocal axes of the conventional cell. Valleys with a barrier of under 15 meV between them count as one. Where two bands cross, the interpolation can make the crossing look like a valley.", "The sums count the calculated bands' states within 1.2 eV of the band edges, with BoltzTraP2's limit on the Fermi function's argument (fd._FD_XMAX) set to 60. For the second set, our script finds the mean squared velocity at each energy in bins of 0.005 meV, on up to eight randomly shifted k-meshes.", "BoltzTraP2 interpolated the bands from 157 k-points that symmetry leaves distinct, and misses further points near the edges by about 1 meV. The crystal's lattice planes lie up to 9.4 Å apart, so each k-point near a band edge was put on a line of 12 across the zone, at right angles to those planes. As a check, the sums were repeated with lines of half as many, and with a Fourier series that is smoother from one line to the next, each time with other random shifts. That changes the given tables of Seebeck coefficients and conductivities by 4% or less, with a coefficient's size taken as at least 86 μV/K and at most 500. Any that it changes by over 5%, or doesn't give, is null, as is an axis's coefficient wherever its conductivity is. So is any mass or power factor that rests on one, or itself changes by over 10%, or whose best doping isn't settled.", "The undoped values hang on the gap, and the coefficient above all on the assumption that electrons and holes have the same relaxation time. At 900 K they hold only for a perfect crystal, since a real one's defects can outnumber so few carriers. At 300 and 600 K so few carriers cross the gap that they aren't given.", "The values without an axis are for grains of all orientations side by side. It can conduct under 5% as well along c as it does at best, so the coefficient there is of little use, and a few carriers of the other sign can set it.", "The highest power factor is sought among the dopings of 10¹⁷ to 10²¹ per cm³ that give the coefficient the carriers' own sign, and leave the Fermi level within 0.5 eV of the gap. At 600 and 900 K its coefficient is under 100 μV/K in size, so the carriers' own conduction of heat would leave a poor thermoelectric."]}, "run_times": {"this_property": ["r²SCAN single point, 2 runs (7 atoms): 6 s (32 k-points) and 8 s (147 k-points) on 4 vCPUs (AMD EPYC).", "r²SCAN single point with band energies, 2 runs (7 atoms, 32 k-points): 9 s (bands at 16 k-points) and 11 s (bands at 51 k-points) on 4 vCPUs (AMD EPYC).", "r²SCAN+SOC single point with band energies, 4 runs (7 atoms, 32 k-points): from 8 s (bands at 16 k-points) to 16 s (bands at 45 k-points) on 16 vCPUs (AMD EPYC), summing to 49 s.", "r²SCAN+SOC single point with band energies (7 atoms, 32 k-points, bands at 37 k-points): 52 s on 4 vCPUs (Intel Xeon).", "BoltzTraP2, band interpolation and Boltzmann transport, 3 runs (7 atoms, 3 bands): from 6 s (157 irreducible k-points) to 10 s (126 irreducible k-points) on 4 vCPUs (AMD EPYC), summing to 23 s.", "BoltzTraP2, band interpolation and search for valleys (7 atoms, 3 bands, 126 irreducible k-points): 3 s on 4 vCPUs (Intel Xeon).", "Together these used 21 vCPU-minutes."]}}